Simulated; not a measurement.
{"material": "amorphous Zr₅₁Al₃₇La₁₂ oxide", "nominal_atomic_percent": {"Al": 13.43, "La": 4.36, "O": 63.7, "Zr": 18.51}, "how_its_cells_were_made": "The learned potential PET-MAD-S 1.6 cooled 6 melts of about 101 atoms (starting temperature 3700 to 4300 K) at 82 to 94 K/ps, with its pressure corrected to DFT's, to 45% of their starting temperature, and then to 300 K in a few ps. VASP, in r²SCAN+rVV10 without spin, then relaxed each glass's atoms and volume at 0 K. Springs kept the hot anions from pairing. So fast a quench leaves more disorder than a real glass has, and the composition may really crystallise or unmix.", "cell": "Number 4 of 6. One cell's values scatter about the glass's.", "atoms_in_the_cell": {"Al": 13, "La": 5, "O": 63, "Zr": 18}, "structure": {"method": "A learned potential's quench, last relaxed in r²SCAN+rVV10 by our DFT code.", "cubic_cell_side_angstrom": 10.774, "positions_angstrom": {"Al": [[9.67, 2.35, 5.33], [1.72, 7.04, 7.15], [8.1, 8.95, 8.14], [0.87, 8.1, 2.71], [9.79, 3.42, 10.63], [9.62, 10.61, 6.56], [7.0, 1.88, 6.23], [6.43, 0.31, 1.52], [5.59, 3.23, 8.18], [1.65, 1.31, 6.96], [1.54, 9.47, 5.39], [5.63, 8.91, 10.15], [2.52, 4.02, 7.38]], "La": [[7.41, 5.55, 10.11], [4.03, 3.12, 4.42], [7.68, 0.91, 9.64], [3.64, 9.98, 2.5], [4.52, 9.9, 7.08]], "O": [[4.12, 9.76, 9.43], [7.24, 2.34, 7.92], [7.45, 7.7, 4.24], [3.18, 1.57, 2.86], [9.38, 10.33, 0.22], [2.96, 7.61, 8.37], [1.46, 3.71, 3.61], [9.86, 1.88, 9.87], [5.25, 5.35, 4.68], [0.48, 1.15, 1.42], [8.49, 3.8, 0.99], [4.96, 7.39, 2.97], [9.52, 4.65, 9.35], [10.49, 3.98, 5.78], [3.45, 4.32, 2.04], [2.42, 10.72, 6.19], [5.63, 3.17, 6.2], [8.06, 7.12, 1.13], [0.56, 3.85, 0.57], [7.92, 1.22, 1.68], [8.7, 9.92, 3.74], [5.68, 5.44, 1.27], [10.4, 9.0, 1.94], [2.65, 6.3, 3.66], [8.53, 6.05, 6.34], [5.11, 7.2, 6.72], [10.77, 1.27, 6.36], [6.55, 9.59, 8.62], [5.99, 2.9, 2.75], [8.45, 0.88, 5.77], [10.69, 6.91, 3.66], [4.87, 9.05, 4.87], [0.61, 6.51, 8.46], [10.62, 9.3, 5.84], [2.47, 5.49, 6.33], [9.64, 2.04, 3.54], [4.38, 8.37, 0.66], [3.98, 4.27, 8.28], [5.9, 10.56, 3.05], [2.46, 8.07, 5.9], [3.09, 2.67, 0.18], [2.2, 7.87, 1.59], [2.57, 2.66, 6.33], [1.1, 4.06, 8.36], [5.93, 3.53, 10.02], [8.16, 8.98, 6.37], [0.63, 9.04, 9.88], [1.66, 9.38, 3.67], [0.1, 6.64, 0.39], [2.97, 6.13, 10.5], [8.64, 7.66, 9.18], [1.78, 0.98, 8.73], [5.96, 0.48, 5.83], [2.37, 10.51, 0.33], [0.19, 6.63, 6.13], [9.25, 10.34, 8.27], [5.2, 1.19, 0.6], [5.75, 7.19, 9.61], [7.95, 3.18, 5.24], [6.73, 9.8, 0.42], [7.79, 5.07, 3.55], [6.37, 5.02, 7.84], [4.71, 1.56, 8.36]], "Zr": [[1.05, 5.39, 4.57], [2.6, 8.5, 10.3], [4.97, 3.34, 1.0], [1.15, 5.36, 10.1], [1.81, 2.7, 1.89], [0.41, 0.29, 10.23], [6.89, 9.84, 4.65], [10.16, 5.15, 7.45], [4.18, 7.15, 4.92], [9.64, 8.19, 0.14], [6.85, 4.9, 5.79], [4.59, 6.25, 8.35], [3.71, 6.37, 1.73], [9.61, 0.16, 2.28], [6.88, 6.58, 2.62], [8.01, 3.15, 2.83], [9.3, 7.66, 5.21], [3.62, 1.02, 9.89]]}}, "density": {"method": "The volume that VASP's r²SCAN+rVV10 gave after the learned potential's quench.", "known_error": "It was 4% from the measured density (root mean square) in 45 oxide glasses and dense films.", "g_per_cm3": 4.91}, "thermal_conductivity": {"method": "Calculated by the harmonic theory of Allen and Feldman, in r²SCAN+rVV10 without spin, by our plane-wave PAW DFT code. That relaxed the cell's atoms again at its volume, to 0.003 eV/Å, and found its force constants by perturbation theory, at 500 eV and Γ. They were interpolated to 4×4×4 wavevectors, with the long-ranged forces of the Born charges. A mode's diffusivity sums its couplings to the others by the heat flux, and we gave that sum's delta function a Gaussian's standard deviation of 1.2 meV, which is four spacings of the lower half of the modes. The modes have Bose–Einstein statistics, and the structure is frozen at every temperature. Anharmonicity, the long free paths of sound waves, any electrons' heat and a film's interfaces are left out.", "known_error": "It usually reads low, and it failed its check on films. For about 55 bulk oxide glasses at room temperature, it gave a median 0.8 of the measured value, and 0.65 to 1.1 for eight in ten. About a quarter of those were measured as diffusivities, which we multiplied by our own heat capacities. For 19 oxide and nitride films the median was 0.8 too, but that range was 0.5 to 1.6, and it predicted the changes between one laboratory's films no better than assuming none. In–Zn and In–Ga–Zn oxides read 0.45 to 0.75, and no oxide of Hf or Zr could be checked. Other temperatures are nearly unchecked, and the cold values can be much lower still, as Si₃N₄'s was at 100 K.", "at_300_k_w_per_m_k": 0.962, "along_x_y_and_z_at_300_k_w_per_m_k": [0.938, 0.961, 0.987], "by_temperature_w_per_m_k": {"100 K": 0.442, "150 K": 0.639, "200 K": 0.785, "250 K": 0.888, "300 K": 0.962, "400 K": 1.05, "500 K": 1.11, "600 K": 1.14}}, "dielectric_response": {"method": "Perturbation theory in r²SCAN+rVV10 by our DFT code, on a shifted 2×2×2 mesh, with the ions' part from the harmonic modes at Γ. One soft mode can dominate that part in a cell.", "known_error": "These weren't themselves checked against measurements. In 356 oxide cells both constants were a median 2% above those of a method in VASP, whose static constant erred by about 25% against measured oxides. That one was 1.6 to 1.8 times too high for five of nine films with much La or Zr, and only 0.4 to 0.6 of the four highest measured constants, those of Nb₂O₅, SrTa₂O₆, LaLuO₃ and a bismuth borate.", "electronic_dielectric_constant": 3.97, "static_dielectric_constant": 17.7, "mean_born_charges_e": {"Al": 2.91, "La": 4.16, "O": -2.33, "Zr": 4.91}}, "run_times": ["r²SCAN+rVV10 relaxation, perturbation theory with a field and Allen–Feldman sums in our DFT code (99 atoms): 510 s on 16 vCPUs (AMD EPYC)."]}